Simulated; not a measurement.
{"formula": "Cs2HgOsF6", "space_group": "C2/m", "property": "band gap", "method": {"name": "HSE06, without phonons or spin–orbit coupling", "program": "dft", "known_error": "In our one test on a magnet of a 4d or 5d metal HSE06's gap was about 2 eV wider than the measured one, and in 44 magnetic insulators of 3d metals it missed by 0.7 eV on average."}, "notes": ["Spin–orbit coupling, which is left out, may change this gap.", "Coordinates of k are in the reciprocal axes of the conventional cell.", "The remaining notes are on the crystal's structure and ground state.", "The magnetic orders were compared without spin–orbit coupling, which is strong on Os, and can change which is lowest.", "r²SCAN can choose the wrong magnetic order, or give one to a crystal that really has none."], "caution": "The crystal's structure or ground state is in some doubt; see the notes after the results.", "values": {"band_gap_eV": 2.3, "gap_type": "direct", "valence_top_at": "zone-boundary point k = (0.5, 0.5, 0)", "conduction_bottom_at": "zone-boundary point k = (0.5, 0.5, 0)", "least_direct_gap_eV": 2.3, "band_gap_with_spin_orbit_eV": null}, "structure": {"cell": {"a": 11.155, "b": 6.547, "c": 7.254, "beta": 119.58}, "sites": [["Cs", "4i", 0.2397, 0, 0.7439], ["Hg", "2a", 0, 0, 0], ["Os", "2d", 0, 0.5, 0.5], ["F", "4i", 0.333, 0, 0.2301], ["F", "8j", 0.0689, 0.283, 0.3885]], "relaxed_in": "r²SCAN", "starting_structure": "a calculated one from the Alexandria database"}, "ground_state": {"method": "r²SCAN", "program": "dft", "energy_above_hull_meV_per_atom": 66, "band_gap_eV": 0.75, "band_gap_with_spin_orbit_eV": 0.77, "magnetic_order": "ferromagnetic", "kind_of_order_is_decided_in_this_method": false}, "notes_on_the_results": {"notes": ["Both edges belong to the minority spin.", "The valence bands are as high at a point near k = (0, 0.54, 0), to within 0.01 eV.", "HSE06 with spin–orbit coupling isn't set up here for magnets. The change that the coupling makes in r²SCAN would leave a gap of 2.32 eV, but what it does to this partly filled shell there needn't hold in HSE06.", "The remaining notes are on the crystal's structure and ground state.", "The crystal's relaxation began in space group Fm-3m with 10 atoms in the primitive cell, and didn't keep that symmetry.", "The magnetic order is undecided, since the lowest states are too close to rank with confidence."]}, "run_times": {"this_property": ["HSE06 single point with band energies (10 atoms, 36 k-points, bands at 6 k-points, spin-polarised): 33 s on 16 vCPUs (Intel Xeon)."]}}